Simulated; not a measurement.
{"formula": "Ba7Fe(BO3)6", "space_group": "R-3", "property": "band gap", "method": {"name": "HSE06, without phonons or spin–orbit coupling", "program": "dft", "known_error": "In our tests HSE06 and r²SCAN disagreed on which magnets are half-metals, as on Co₂MnSi and Co₂FeSi, and we have no test of one spin's gap against measurement."}, "notes": ["HSE06 exaggerates a metal's splitting of the spins, and can make a half-metal of one that really has no such gap, or no moments.", "The calculation keeps the crystal's symmetry, so it could miss a gap that needs orbitals or charges to order, or atoms to pair.", "The remaining notes are on the crystal's structure and ground state.", "r²SCAN+U can choose the wrong magnetic order, or give one to a crystal that really has none."], "caution": "The crystal's structure or ground state is in some doubt; see the notes after the results.", "structure": {"cell": {"a": 13.056, "c": 9.61}, "sites": [["Ba", "3a", 0, 0, 0], ["Ba", "18f", 0.0425, 0.471, 0.3013], ["Fe", "3b", 0, 0, 0.5], ["B", "18f", 0.059, 0.1914, 0.2531], ["O", "18f", 0.0072, 0.254, 0.2057], ["O", "18f", 0.0367, 0.1479, 0.3893], ["O", "18f", 0.0395, 0.8645, 0.1712]], "relaxed_in": "r²SCAN+U (U = 2.5 eV on Fe)", "starting_structure": "a guess, made by putting other elements into another crystal's structure, and relaxing or resizing it with learned potentials"}, "values": {"band_gap_eV": 0.0, "gap_of_one_spin_eV": 3.68, "sizes_of_the_largest_moments_within_atomic_spheres_μB": {"Fe": 4.05}}, "ground_state": {"method": "r²SCAN+U", "program": "dft", "energy_above_hull_meV_per_atom": 5, "band_gap_eV": 0.0, "magnetic_order": "ferromagnetic", "kind_of_order_is_decided_in_this_method": false}, "notes_on_the_results": {"notes": ["It is a half-metal in HSE06: the minority spin has a gap of 3.68 eV, with the Fermi level about 0.4 eV above the gap's lower edge.", "In r²SCAN+U it is a half-metal too.", "The remaining notes are on the crystal's structure and ground state.", "The magnetic order is undecided, since the lowest states are too close to rank with confidence.", "The Fe ions lie on a symmetry axis and, by a rough count from the net moment, may have their d level partly filled. Uniform strains that split it led to no clearly lower state, but no run started from a Jahn–Teller distortion that alternates from ion to ion. So r²SCAN+U could have missed a gap that needs such a distortion, or an order of the orbitals or charges.", "The ground state's Fermi level lies less than 0.1 eV below a gap of about 2.4 eV, with 1 hole between them for every 32 atoms. A functional without exact exchange, or a high symmetry, can spread out a carrier that the real crystal traps.", "The crystal comes out as a metal with its U, which suits insulators: a U favours moments, and an order of charges or orbitals that would open a gap can be missed."]}, "run_times": {"this_property": ["HSE06 single point with band energies (32 atoms, 28 k-points, bands at 9 k-points, spin-polarised): 14 min on 16 vCPUs (AMD EPYC).", "HSE06 single point with band energies (32 atoms, 28 k-points, bands at 9 k-points, spin-polarised): 9.5 min on 32 vCPUs (AMD EPYC).", "PBEsol+U single point, 2 runs (32 atoms, 2×2×2 k-mesh, spin-polarised): 15 to 16 s each on 4 vCPUs (AMD EPYC).", "PBEsol+U search for the lowest filling of the orbitals (32 atoms, 2×2×2 k-mesh, spin-polarised, light settings): 15 s on 4 vCPUs (AMD EPYC).", "Together these used 8.9 vCPU-hours."]}}